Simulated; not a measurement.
{"formula": "NaTlFe2I8", "space_group": "C2/m", "property": "band gap", "method": {"name": "HSE06, without phonons or spin–orbit coupling, but for the values that name the coupling", "program": "dft", "known_error": "In our tests on 44 magnetic insulators of 3d metals, HSE06 missed the measured gap, mostly an edge of absorption, by 0.7 eV on average, and was usually too wide."}, "notes": ["Whether the gap is direct is judged in the zone of the magnetic cell, which is twice as large as the crystal's primitive cell and folds its bands.", "That is with the moments along c, and is only an estimate, since a magnet's band edges may be other states in the two methods.", "The remaining notes are on the crystal's structure and ground state.", "r²SCAN+U+rVV10 can choose the wrong magnetic order, or give one to a crystal that really has none."], "caution": "The crystal's structure or ground state is in some doubt; see the notes after the results.", "values": {"band_gap_eV": 2.05, "gap_type": "indirect, but nearly direct", "least_direct_gap_eV": 2.07, "band_gap_with_spin_orbit_eV": 1.93, "sizes_of_the_largest_moments_within_atomic_spheres_μB": {"Fe": 3.88, "I": 0.13}}, "structure": {"cell": {"a": 11.914, "b": 8.468, "c": 9.938, "beta": 94.17}, "sites": [["Na", "2a", 0, 0, 0], ["Tl", "2c", 0, 0, 0.5], ["Fe", "4i", 0.3851, 0, 0.2314], ["I", "4i", 0.2625, 0, 0.0117], ["I", "4i", 0.287, 0, 0.4502], ["I", "8j", 0.017, 0.2573, 0.2326]], "relaxed_in": "r²SCAN+U+rVV10 (U = 2.5 eV on Fe)", "starting_structure": "a calculated one from the Alexandria database"}, "ground_state": {"method": "r²SCAN+U+rVV10", "program": "dft", "energy_above_hull_meV_per_atom": 89, "band_gap_eV": 1.38, "band_gap_with_spin_orbit_eV": 1.26, "magnetic_order": "antiferromagnetic"}, "notes_on_the_results": {"notes": ["The gap with spin–orbit coupling is HSE06's, less the 0.12 eV that the coupling takes from the gap in r²SCAN+U+rVV10 on this structure.", "The remaining notes are on the crystal's structure and ground state.", "In its magnetic order, a distortion shifts atoms by up to 0.01 Å, which is averaged out in the structure that is given.", "The ground state's band edges weren't searched for again with spin–orbit coupling, so its gap with that may be too wide."]}, "run_times": {"this_property": ["HSE06 single point with band energies (24 atoms, 6 k-points, bands at 8 k-points, spin-polarised): 2.6 min on 32 vCPUs (Intel Xeon)."]}}